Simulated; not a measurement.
{"formula": "Sr2AlGe3", "space_group": "Fmmm", "property": "plasma frequency and Fermi velocity", "method": {"name": "r²SCAN", "program": "The DFT code and BoltzTraP2 26.3.1", "known_error": "In our tests on 28 metals, its plasma frequencies missed the measured ones by 13% in the median and were mostly too high, most of all in the magnets Fe and FeSn, at 1.7 and 2.6 times the measured."}, "notes": ["BoltzTraP2 interpolated the bands from 320 irreducible k-points. The sums over the Fermi surface are at 300 K, without spin–orbit coupling. The plasma frequency is Drude's, unscreened. All electrons are taken to have one mean free path λ, which isn't calculated. Correlations that make electrons heavier are left out."], "structure": {"cell": {"a": 8.973, "b": 9.303, "c": 14.681}, "sites": [["Sr", "8f", 0.25, 0.25, 0.25], ["Sr", "8h", 0, 0.2382, 0], ["Al", "8i", 0, 0, 0.335], ["Ge", "8i", 0, 0, 0.1656], ["Ge", "16n", 0.2406, 0, 0.4145]], "relaxed_in": "r²SCAN", "starting_structure": "a calculated one from the Alexandria database"}, "values": {"plasma_frequency_eV": 4.05, "rms_fermi_velocity_1e5_m_per_s": 5.94, "resistivity_times_mean_free_path_1e-16_ohm_m2": 19.3, "lowest_plasma_frequency_eV": 2.26, "highest_plasma_frequency_eV": 5.58, "resistivity_times_mean_free_path_along_best_axis_1e-16_ohm_m2": 11.0, "resistivity_times_mean_free_path_along_worst_axis_1e-16_ohm_m2": 50.1}, "ground_state": {"method": "r²SCAN", "program": "dft", "energy_above_hull_meV_per_atom": 92, "magnetic_order": "none"}, "notes_on_the_results": {"notes": ["The plasma frequency is 5.58 eV along a, 3.59 along c and 2.26 along b, with a root mean square of 4.05. On their own k-mesh, these sums have 0.45 states per eV and atom at the Fermi level.", "The resistivity times λ is 11.0 × 10⁻¹⁶ Ω m² along a, 22.4 along c and 50.1 along b, with a harmonic mean of 19.3.", "The remaining notes are on the crystal's structure and ground state.", "Another structure of this formula, one from Alexandria in space group Pnma, lies 85 meV per atom below the crystal."]}, "run_times": {"this_property": ["r²SCAN single point with band energies, 5 runs (12 atoms, 147 k-points): from 7 s (bands at 48 k-points) to 55 s (bands at 320 k-points) on 16 vCPUs, summing to 2.2 min.", "BoltzTraP2, band interpolation and Boltzmann transport, 3 runs (12 atoms, 6 bands): from 5 s (48 irreducible k-points) to 6 s (320 irreducible k-points) on 4 vCPUs (Intel Xeon), summing to 17 s.", "Together these used 36 vCPU-minutes."]}}